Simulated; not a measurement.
{"formula": "Mg2TiRh4Ge", "space_group": "P4/mmm", "property": "band gap", "method": {"name": "HSE06, without phonons or spin–orbit coupling", "program": "dft", "known_error": "In our tests HSE06 closed several narrow gaps, of up to 0.3 eV, and an optical one of 0.75 eV. A zero can also be false where the real crystal has a lower symmetry."}, "structure": {"cell": {"a": 4.282, "c": 6.177}, "sites": [["Mg", "1a", 0, 0, 0], ["Mg", "1d", 0.5, 0.5, 0.5], ["Ti", "1b", 0, 0, 0.5], ["Rh", "4i", 0, 0.5, 0.2458], ["Ge", "1c", 0.5, 0.5, 0]], "relaxed_in": "r²SCAN", "starting_structure": "a calculated one from the Open Quantum Materials Database"}, "values": {"band_gap_eV": 0.0}, "ground_state": {"method": "r²SCAN", "program": "dft", "energy_above_hull_meV_per_atom": 1, "band_gap_eV": 0.0, "magnetic_order": "none"}, "run_times": {"this_property": ["HSE06 single point with band energies (8 atoms, 245 k-points, bands at 8 k-points): 28 s on 16 vCPUs (AMD EPYC)."]}}